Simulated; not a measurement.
{"formula": "Fe3Sn2", "space_group": "R-3m", "property": "relaxed structure and ground state", "method": {"name": "vdW-DF3-opt2", "program": "VASP 6.6.1", "in_general": "The crystal is relaxed with density functional theory in VASP, a plane-wave PAW code, using vdW-DF3-opt2, a nonlocal van der Waals functional, with spin. DFT starts from a learned potential's guess (PET-MAD or PET-OMat) where that lies near the starting structure, and from the starting structure too where the guess goes far. A few collinear magnetic orders are tried wherever a moment survives, and the relaxation keeps the starting symmetry unless such an order lowers it. All this is at 0 K, for perfectly ordered crystals, without zero-point energy, spin–orbit coupling or a Hubbard U. VASP gives the energies, forces and stresses, and our own optimiser moves the atoms and the cell, with the stress corrected for the finite cutoff.", "caveats": ["This functional's exchange is a GGA's, which makes a magnetic insulator's gap far too narrow, or closes it. In our test rev-vdW-DF2 gave NiCl₂ 1.0 eV, where HSE06 gave 4.2."]}, "notes": ["This functional's exchange is a GGA's, which makes a magnetic insulator's gap far too narrow, or closes it. In our test rev-vdW-DF2 gave NiCl₂ 1.0 eV, where HSE06 gave 4.2."], "values": {"volume_Å3_per_atom": 15.81, "density_g_per_cm3": 8.51, "formation_energy_eV_per_atom": 0.002, "band_gap_eV": 0.0, "magnetic_order": "ferromagnetic", "net_spin_moment_μB_per_formula_unit": 6.06, "largest_atomic_spin_moment_μB": 2.11}, "structure": {"cell": {"a": 5.287, "c": 19.592}, "sites": [["Fe", "18h", 0.1594, 0.8406, 0.4471], ["Sn", "6c", 0, 0, 0.105], ["Sn", "6c", 0, 0, 0.3306]], "relaxed_in": "vdW-DF3-opt2", "starting_structure": "a calculated one from the Materials Project", "before_relaxation": {"space_group": "R-3m", "cell": {"a": 5.327, "c": 20.003}, "sites": [["Fe", "18h", 0.1595, 0.8405, 0.4469], ["Sn", "6c", 0, 0, 0.1046], ["Sn", "6c", 0, 0, 0.3303]]}}, "notes_on_the_results": {"notes": ["Relaxed Fe₃Sn₂: space group R-3m, 10 atoms in the primitive cell, 15.81 Å³ per atom, 8.51 g/cm³", "Neighbours: Fe has 6 Fe (4 at 2.53 and 2 at 2.76 Å) and 5 Sn at 2.65 to 2.75 Å. Sn1 has 9 Fe (6 at 2.65 and 3 at 2.75 Å). Sn2 has 6 Fe (3 at 2.70 and 3 at 2.71 Å) and 3 Sn at 3.05 Å.", "Formation energy: 0.002 eV per atom, from ferromagnetic bcc Fe (space group Im-3m) and white Sn (space group I4_1/amd; vdW-DF3-opt2 puts this form 13 meV per atom lower than grey Sn).", "Magnetism: ferromagnetic, with a net moment of 6.06 μB per formula unit (μ₀M = 0.893 T). The moments within atomic spheres, whose radii are about 0.4 of each atom's shortest bond and so grow with it, are Fe 2.11, Sn1 −0.08, Sn2 −0.06 μB.", "This is the lowest state found from 16 collinear starts. On the structure relaxed from parallel spins, rougher runs with fewer k-points give the states these energies in meV per Fe, by the share of Fe–Fe pairs that are opposed: parallel, 0; none at 2.53 Å, none at 2.76 Å and all at 4.46 Å, +16.6; none at 2.53 Å, 2/3 at 2.76 Å and 1/3 at 4.46 Å, +84; half at 2.53 Å, none at 2.76 Å and none at 4.46 Å, +122. With each relaxed and with the full k-points, the best other state lies 15.0 meV per Fe higher. The list leaves out further states, from +125 up.", "Band gap (vdW-DF3-opt2): none, so it is a metal. The density of states at the Fermi level, averaged over about 0.1 eV, is 0.44 per eV per atom. Its spin polarisation is 39%, in favour of the majority spin."]}, "run_times": {"this_calculation": ["VASP, vdW-DF3-opt2 single point, 13 runs (10 atoms): from 66 s (36 k-points, spin-polarised, light settings) to 68 min (196 k-points, spin-polarised, light settings) on 16 vCPUs, summing to 1.8 h.", "VASP, vdW-DF3-opt2 single point, 8 runs (20 atoms, spin-polarised): from 8.5 min (98 k-points, light settings) to 14 min (169 k-points) on 32 vCPUs, summing to 87 min.", "The learned potential PET-OMat, finite-difference Hessian to precondition DFT's relaxation, 3 runs: from 8 s (10 atoms) to 10 s (20 atoms) on 4 vCPUs, summing to 27 s.", "VASP, vdW-DF3-opt2 relaxation, 2 runs (10 atoms, 196 k-points, spin-polarised): 7.7 min (4 steps) and 34 min (5 steps) on 16 vCPUs.", "VASP, vdW-DF3-opt2 relaxation (20 atoms, 100 k-points, spin-polarised, 3 steps): 19 min on 32 vCPUs (AMD EPYC).", "VASP, vdW-DF3-opt2 single point with band energies (10 atoms, 338 k-points, bands at 90 k-points, spin-polarised): 7.2 min on 16 vCPUs (AMD EPYC).", "Together these used 99 vCPU-hours."]}}